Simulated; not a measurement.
{"formula": "Ag2NiCr3Se8", "space_group": "R-3m", "property": "magnetic moments under pressure", "method": {"name": "r²SCAN, from cells of slightly less and more volume with the shape and atoms relaxed, at 0 K", "program": "dft", "known_error": "In our tests of r²SCAN on three strongly magnetic metals, the net moment's fall with pressure was within 12% of the measured one in two of them, but three times too small in YFe₂, and in 29 crystals whose d ln m/d ln V was 1 or more, another meta-GGA found no magnetic order in half, and typically differed by a factor of two in the rest."}, "notes": ["The remaining notes are on the crystal's structure and ground state.", "Without a U, r²SCAN can turn an insulating sulfide or selenide with moments into a metal, as r²SCAN did GaV₄S₈ in our tests, though most such metals had no gap in HSE06 either.", "r²SCAN can give a metal moments that are too large, or that the real one lacks, and can choose the wrong order."], "caution": "The crystal's structure or ground state is in some doubt; see the notes after the results.", "values": {"log_moment_slope_with_log_volume": 0.96, "hydrostatic_bulk_modulus_GPa": 73.5}, "structure": {"cell": {"a": 7.458, "c": 18.546}, "sites": [["Ag", "6c", 0, 0, 0.3737], ["Ni", "3a", 0, 0, 0], ["Cr", "9d", 0.5, 0, 0.5], ["Se", "6c", 0, 0, 0.2365], ["Se", "18h", 0.1456, 0.8544, 0.0853]], "relaxed_in": "r²SCAN", "starting_structure": "a calculated one, made by putting other elements into a structure from the Materials Project or the Crystallography Open Database and relaxing it with the learned potential PET-OMat"}, "ground_state": {"method": "r²SCAN", "program": "dft", "energy_above_hull_meV_per_atom": 15, "magnetic_order": "ferromagnetic", "kind_of_order_is_decided_in_this_method": false}, "notes_on_the_results": {"notes": ["With 2% less and more volume (steps of 0.02 in ln V), and the shape and atoms relaxed, in the same magnetic order, the pressure changes by +1.55 and −1.40 GPa, which is a bulk modulus of 73.5 GPa. Each 1% of volume changes a by 0.35% and c by 0.29%.", "The integral of the spin density's size, which is 0.84 μB per atom, changes by −1.85% when squeezed and by +1.99% when stretched, so d ln m/d ln V is 0.96. The net moment changes by +0.006 and −0.009 μB per formula unit.", "The remaining notes are on the crystal's structure and ground state.", "The magnetic order is undecided, since the lowest states are too close to rank with confidence."]}, "run_times": {"this_property": ["r²SCAN relaxation in a fixed cell, 5 runs (14 atoms, 7×7×7 k-mesh, spin-polarised): from 29 s (1 step) to 50 s (4 steps) on 16 vCPUs (AMD EPYC), summing to 3.3 min."]}}